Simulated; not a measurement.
{"formula": "C12H9AgN4O3", "space_group": "P-1", "property": "spin–orbit splittings at the band edges", "method": {"name": "r²SCAN with spin–orbit coupling", "program": "dft", "known_error": "In our tests on 11 semiconductors with no atom heavier than tellurium, r²SCAN's split-off energies were typically 5% under the measured ones (in Carrier and Wei, arXiv:cond-mat/0403409), while its gaps are usually too narrow, and its spin splittings have had only one test against measurement (Sakano et al., arXiv:1205.3005)."}, "notes": ["The bands, and so the gap, were made self-consistent with spin–orbit coupling, with no atom moved.", "The crystal has an inversion, which with time reversal keeps every level twofold, so no band's spins are split.", "Coordinates of k are in the reciprocal axes of the conventional cell.", "The remaining notes are on the crystal's structure and ground state.", "r²SCAN+rVV10 puts Cu's and Ag's filled d levels too high, so such a compound's gap is typically 0.6 to 1.1 eV too narrow, and can close."], "values": {"r²SCAN_gap_without_the_coupling_eV": 2.42, "r²SCAN_gap_with_the_coupling_eV": 2.4, "valence_top_at": "zone-boundary point k = (0.5, 0, −0.5)", "conduction_bottom_at": "zone-boundary point k = (0.5, 0, 0)", "valence_spin_splitting_meV": 0, "valence_spin_splitting_coefficient_α_eV_Å": 0, "conduction_spin_splitting_meV": 0, "conduction_spin_splitting_coefficient_α_eV_Å": 0}, "structure": {"cell": {"a": 8.077, "b": 9.012, "c": 9.704, "alpha": 106.96, "beta": 95.35, "gamma": 116.88}, "sites": [["Ag", "2i", 0.2, 0.4055, 0.3302], ["C", "2i", 0.1003, 0.9987, 0.8602], ["C", "2i", 0.1072, 0.0175, 0.3101], ["C", "2i", 0.1446, 0.1755, 0.882], ["C", "2i", 0.2137, 0.9665, 0.9514], ["C", "2i", 0.2496, 0.9795, 0.5262], ["C", "2i", 0.2623, 0.0826, 0.4401], ["C", "2i", 0.2971, 0.3241, 0.9963], ["C", "2i", 0.369, 0.1149, 0.0631], ["C", "2i", 0.3981, 0.0503, 0.652], ["C", "2i", 0.4095, 0.2908, 0.0862], ["C", "2i", 0.4275, 0.2504, 0.4831], ["C", "2i", 0.4464, 0.7788, 0.3103], ["O", "2i", 0.0207, 0.465, 0.7463], ["O", "2i", 0.1618, 0.6503, 0.6376], ["O", "2i", 0.2132, 0.4284, 0.6152], ["N", "2i", 0.0111, 0.1601, 0.7725], ["N", "2i", 0.0582, 0.1186, 0.2599], ["N", "2i", 0.1338, 0.5161, 0.6656], ["N", "2i", 0.4314, 0.6807, 0.3941], ["H", "2i", 0.0077, 0.2664, 0.7548], ["H", "2i", 0.1246, 0.8478, 0.4975], ["H", "2i", 0.1811, 0.8304, 0.9331], ["H", "2i", 0.3285, 0.4593, 0.013], ["H", "2i", 0.3283, 0.7177, 0.2117], ["H", "2i", 0.3909, 0.9733, 0.7206], ["H", "2i", 0.462, 0.0964, 0.1358], ["H", "2i", 0.4481, 0.3317, 0.4158], ["H", "2i", 0.4696, 0.5971, 0.8234]], "relaxed_in": "r²SCAN+rVV10", "starting_structure": "a measured one from the Crystallography Open Database"}, "ground_state": {"method": "r²SCAN+rVV10", "program": "dft", "energy_above_hull_meV_per_atom": 345, "magnetic_order": "none"}, "notes_on_the_results": {"notes": ["Without the coupling, neither edge is a threefold level that lies clear of the other bands, so no split-off energy is given."]}, "run_times": {"this_property": ["r²SCAN single point, 2 runs (58 atoms): 10 s (18 k-points) and 63 s (80 k-points) on 16 vCPUs (Intel Xeon).", "r²SCAN single point with band energies, 3 runs (58 atoms, 18 k-points): from 16 s (bands at 15 k-points) to 34 s (bands at 59 k-points) on 16 vCPUs (Intel Xeon), summing to 84 s.", "r²SCAN+SOC single point with band energies (58 atoms, 18 k-points, with a search for the band edges over many further k-points): 41 s on 16 vCPUs (Intel Xeon).", "Together these used 53 vCPU-minutes."]}}